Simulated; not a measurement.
{"formula": "CsNaPtSb2", "space_group": "Cmcm", "property": "electric field gradients and quadrupole couplings", "method": {"name": "r²SCAN+rVV10", "program": "dft", "known_error": "In our tests on 74 crystals, 83 quadrupole couplings of various elements lay typically 10% from the measured ones, and within 25% four times in five, though small ones can be far off."}, "notes": ["The gradients are for atoms at rest. Vzz is the tensor's principal value of largest size. A coupling is the size of eQVzz/h, for the isotope's tabulated quadrupole moment Q (Stone, IAEA, INDC(NDS)-0833, 2021).", "Spin–orbit coupling is left out, which can move the gradients at and beside Pt and Sb. In our tests it moved some heavy elements' by next to nothing, and Bi's in Bi₂Se₃ by over half.", "The remaining notes are on the crystal's structure and ground state.", "Without spin–orbit coupling, a narrow gap in r²SCAN+rVV10 of a compound of Sb, Te, Hg or Tl can be too wide as well as too narrow."], "caution": "Some of these results are doubtful; see the notes after them.", "structure": {"cell": {"a": 7.33, "b": 13.409, "c": 6.36}, "sites": [["Cs", "4c", 0, 0.3965, 0.25], ["Na", "4c", 0, 0.813, 0.25], ["Pt", "4a", 0, 0, 0], ["Sb", "8g", 0.1908, 0.1212, 0.25]], "relaxed_in": "r²SCAN+rVV10", "starting_structure": "a calculated one, made by putting other elements into a structure from the Materials Project or the Crystallography Open Database and relaxing it with the learned potential PET-OMat"}, "values": {"sites": {"Cs": {"Vzz_1e21_V_per_m2": -3.53, "asymmetry": 0.88, "isotope": "133Cs", "quadrupole_coupling_size_MHz": 0.293, "highest_NQR_line_MHz": 0.058}, "Na": {"Vzz_1e21_V_per_m2": 0.85, "asymmetry": 0.69, "isotope": "23Na", "quadrupole_coupling_size_MHz": 2.14, "highest_NQR_line_MHz": 1.15}, "Pt": {"Vzz_1e21_V_per_m2": null}, "Sb": {"Vzz_1e21_V_per_m2": 21.4, "asymmetry": 0.29, "Vzz_axis": "at 72° to its shortest bond (to Pt)", "isotope": "121Sb", "quadrupole_coupling_size_MHz": 281, "highest_NQR_line_MHz": 83.0}}}, "ground_state": {"method": "r²SCAN+rVV10", "program": "dft", "energy_above_hull_meV_per_atom": 36, "magnetic_order": "none"}, "notes_on_the_results": {"notes": ["In 10²¹ V/m², Vzz comes out as +12.7 (asymmetry 0.01) at Pt. That isn't given as a value, since it's what is left of large parts that cancel, on which our codes have disagreed.", "By Löwdin's projections, Sb's p orbital along the axis of Vzz holds 1.00 electrons, and the two across it 1.29 each on average. These counts move charge from anions to cations, so they compare only between sites with like neighbours, and to about 0.03 electron. In our tests such counts followed large changes of a gradient, but not always those of about 10%.", "Where the asymmetry is near 1, Vzz's sign and axis say little."]}, "run_times": {"this_property": ["r²SCAN+rVV10 single point with electric field gradients (10 atoms, 120 k-points): 27 s on 4 vCPUs (Intel Xeon).", "r²SCAN+rVV10 single point (10 atoms, 120 k-points): 48 s on 4 vCPUs (Intel Xeon).", "Together these used 5.0 vCPU-minutes."]}}